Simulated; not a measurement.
{"formula": "K4ZnAs2", "space_group": "R-3m", "property": "point defect", "of": {"defect": "Zn vacancy"}, "method": {"name": "r²SCAN+rVV10 supercell at one k-point, searched from several starting structures in PBEsol, corrected for its size, and set against HSE06's band edges", "program": "VASP 6.6.1, with our DFT code for the band edges and the permittivity, and pydefect 0.10.1 for the correction"}, "notes": ["Charges from +2 to −2 were calculated, in a supercell of 56 atoms whose images lie 11.4 Å apart. There, at one mean-value k-point, away from Γ, VASP relaxed 22 defect structures with PBEsol, and then, with r²SCAN+rVV10, the best at each charge that the defect held. A relaxation stops, often at its first step in the second functional, once it is predicted to gain under 4 meV more in the first or 8 meV in the second, and that gain is counted. One that runs out of steps may have up to 50 meV left. The size correction (after Kumagai and Oba) uses a static permittivity of 6.4 to 10.3 by axis.", "At a charge of 0 or above, the vacancy's holes can bond the anions around it in many ways. So further starting structures brought those anions together, or moved one towards the empty site. The most promising new structures, if any, were also relaxed in r²SCAN+rVV10, and count where it finds them clearly lower. A still lower one isn't ruled out.", "Only the nearest neighbours are listed, so longer bonds may be left out.", "The remaining notes are on the crystal's structure and ground state.", "The gap in r²SCAN+rVV10 is typically 20 to 30% too narrow, by our tests."], "caution": "Some of these results are doubtful; see the notes after them.", "values": {"host_band_gap_eV": 1.43, "stable_charges": [1, 0], "transition_levels": [{"charges": "+1/0", "above_valence_band_eV": 0.79, "below_conduction_band_eV": 0.64}], "formation_energy_with_fermi_level_at_valence_band_top_eV": {"+2": 0.12, "+1": 0.08, "0": 0.86, "-1": 2.37, "-2": 4.34}, "formation_energy_with_fermi_level_in_mid_gap_eV": 0.79, "growth_for_these_energies": {"favours_the_defect": "most", "chemical_potentials_from_elements_at_0_K_eV": {"Zn": -0.89}, "in_equilibrium_with": ["solid K₃As from the Materials Project", "solid K₅As₄ from the Materials Project"]}, "opposite_growth": {"chemical_potentials_from_elements_at_0_K_eV": {"Zn": -0.09}, "in_equilibrium_with": ["solid KZnAs from the Materials Project", "solid KZn₁₃ from the Materials Project"], "adds_to_formation_energy_eV": 0.8}, "unpaired_electrons": {"+1": 1, "0": 0}, "capture_of_a_carrier": {"charge_before": 0, "captures": "hole", "zero_phonon_line_eV": 0.79, "relaxation_energy_eV": 0.51, "mean_phonon_energy_meV": 16, "huang_rhys_factor": 31.9, "classical_barrier_to_nonradiative_capture_eV": 0.04, "emission_peak_if_radiative_eV": null, "emission_width_at_300_K_eV": null}}, "structure": {"cell": {"a": 5.69, "c": 26.706}, "sites": [["K", "6c", 0, 0, 0.2085], ["K", "6c", 0, 0, 0.3829], ["Zn", "3a", 0, 0, 0], ["As", "6c", 0, 0, 0.0854]], "relaxed_in": "r²SCAN+rVV10", "starting_structure": "a measured one from the Crystallography Open Database"}, "ground_state": {"method": "r²SCAN+rVV10", "program": "our DFT code", "energy_above_hull_meV_per_atom": 0, "magnetic_order": "none"}, "notes_on_the_results": {"notes": ["Aligned by the mean electrostatic potential, HSE06's valence-band top lies 0.21 eV below r²SCAN+rVV10's, and its conduction-band bottom 0.13 eV above r²SCAN+rVV10's, whose gap is 1.09 eV with the supercell's settings. Unless it is said below, a deep level stays put while those edges move, so its depth changes by that edge's shift.", "No negative state was found to be stable in the gap (though the crossing (0/−1) lies only 0.08 eV inside the conduction band).", "At a charge of 0, one As atom nearby moves 1.0 Å towards the site, and then has 1 As at 2.68 Å, while one other As atom moves 0.9 Å towards the site. At a charge of +1, with one unpaired electron and 77% of the atoms' spin on two As, one As atom nearby moves 1.1 Å towards the site, and then has 1 As at 2.44 Å, while one other As atom moves 1.1 Å towards the site.", "At a charge of −2 it or the atoms near it can rearrange, but the best such structure that was found misses being stable by 0.62 eV where it comes nearest: its 2 nearest As (at first 2.28 Å away) move about 0.1 Å outwards.", "At a charge of 0 the defect can capture a hole from the valence-band top, which frees 0.79 eV. The atoms then move, by 5.2 amu^½ Å in mass-weighted distance, and give 0.51 eV to phonons, so the emission peaks at 0.28 eV. Of that relaxation, 0.16 eV is the correction for the cell's size, mostly for the ions' polarisation beyond it. The motion and its forces are only those within the cell. By the forces that set off that motion, the phonons' mean energy is 16 meV, and so the Huang–Rhys factor is 32. That makes the band 0.21 eV wide at half its height in the cold, and 0.39 eV at 300 K. The two states' parabolas cross 0.04 eV up, which is the classical barrier to capture without light. Any error in HSE06's gap passes into these energies. Stiff modes rule the phonons' mean energy, so the Huang–Rhys factor is a lower bound. By these energies so much of what the capture frees goes to phonons that it would hardly give light, so its peak and width are only for information. In our tests in GaN, this method's emission peaks were 0.15 to 0.9 eV too low."], "on_the_method": {"known_error": "This sort of defect wasn't checked systematically, but donors' levels deeper than 0.1 eV were 0.4 eV from measured ones on average, and anion vacancies' 0.6 eV; formation energies were 0.5 eV off for Schottky and Frenkel pairs, nearly all in halides, and a like calculation of neutral oxygen vacancies was 0.8 eV off."}}, "run_times": {"this_property": ["Our DFT code, r²SCAN single point, 2 runs (7 atoms): 5 s (32 k-points) and 8 s (196 k-points) on 4 vCPUs (AMD EPYC).", "Our DFT code, r²SCAN single point with band energies, 3 runs (7 atoms, 32 k-points): from 6 s (bands at 12 k-points) to 10 s (bands at 47 k-points) on 4 vCPUs (AMD EPYC), summing to 23 s.", "Our DFT code, HSE06 single point (7 atoms, 64 k-points): 46 s on 16 vCPUs (AMD EPYC).", "Our DFT code, r²SCAN single point with band energies (7 atoms, 108 k-points, bands at 4 k-points): 6 s on 4 vCPUs (AMD EPYC).", "Our DFT code, r²SCAN DFPT Γ-point phonons, permittivity and Born charges with their ground state (7 atoms, 108 k-points, further k-points of its own for the field's response): 30 s on 16 vCPUs (AMD EPYC).", "pydefect, finite-size charge corrections, 23 runs: 2 to 4 s each on 4 vCPUs, summing to 51 s.", "Its runs, timed or not, include those on the perfect crystal, and any on an element, but not those behind its hull of competing phases."]}}